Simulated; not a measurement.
{"formula": "BaPtCl6", "space_group": "R-3m", "property": "effective masses", "method": {"name": "r²SCAN+rVV10 without spin–orbit coupling or phonons, as the bare bands' conductivity masses, averaged over each edge's carriers at 300 K", "program": "The DFT code and BoltzTraP2 26.3.1", "known_error": "We have no test on the edges of a gap that may lie between d levels, whose masses depend strongly on the functional."}, "notes": ["A carrier's mass is the harmonic mean over directions.", "The distance to the next band is the least at one k-point, among the states within 0.1 eV of the edge.", "Spin–orbit coupling on its heavy atoms can change the masses markedly.", "Coordinates of k are in the reciprocal axes of the conventional cell.", "The remaining notes are on the crystal's structure and ground state.", "In our tests on compounds of Rh, Ir, Pd, Pt or Au with oxygen or a halogen, the gap in r²SCAN+rVV10 was typically 30 to 50% narrower than HSE06's, which may itself be too wide."], "caution": "The crystal's structure or ground state is in some doubt; see the notes after the results.", "structure": {"cell": {"a": 9.331, "c": 8.047}, "sites": [["Ba", "3a", 0, 0, 0], ["Pt", "3b", 0, 0, 0.5], ["Cl", "18h", 0.1157, 0.8843, 0.672]], "relaxed_in": "r²SCAN+rVV10", "starting_structure": "a calculated one, made by putting other elements into a structure from the Materials Project or the Crystallography Open Database and relaxing it with the learned potential PET-OMat"}, "values": {"electron_mass_mₑ": 0.71, "electron_masses_by_direction_mₑ": {"in the ab plane": 0.89, "along c": 0.5}, "electron_density_of_states_mass_mₑ": 3.2, "effective_density_of_conduction_states_at_300_K_per_cm3": 1.4e+20, "conduction_bottom_at": "Γ", "distance_to_the_next_conduction_band_eV": 0.0, "hole_mass_mₑ": 2.7, "hole_masses_by_direction_mₑ": {"in the ab plane": 2.0, "along c": 9.1}, "hole_density_of_states_mass_mₑ": 9.0, "effective_density_of_valence_states_at_300_K_per_cm3": 6.8e+20, "valence_top_at": "zone-boundary point k = (0.5, 0.5, 0)", "distance_to_the_next_valence_band_eV": 0.12}, "ground_state": {"method": "r²SCAN+rVV10", "program": "dft", "energy_above_hull_meV_per_atom": 38, "magnetic_order": "none"}, "notes_on_the_results": {"notes": ["Two bands meet at the conduction bottom, to within 5 meV.", "The valence band comes within 0.02 eV of its top at Γ too.", "The remaining notes are on the crystal's structure and ground state.", "The crystal's strongest bonds, judged by their lengths, formed chains before its relaxation, and now form a three-dimensional network.", "The crystal lies 38 meV per atom above another structure of this formula, one built by analogy with a form of SrPtCl₆, in space group C2/c."]}, "run_times": {"this_property": ["r²SCAN+rVV10 single point with band energies, 3 runs (8 atoms, 54 k-points): from 5 s (bands at 1 k-point) to 10 s (bands at 80 k-points) on 4 vCPUs, summing to 24 s.", "r²SCAN+rVV10 single point with band energies, 4 runs (8 atoms, 54 k-points): from 6 s to 28 s (both of those: bands at 320 k-points) on 16 vCPUs, summing to 48 s.", "BoltzTraP2, band interpolation and Boltzmann transport (8 atoms, 6 bands, 619 irreducible k-points): 28 s on 4 vCPUs (Intel Xeon).", "Together these used 16 vCPU-minutes."]}}